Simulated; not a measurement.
{"formula": "RbAgTmCl5", "space_group": "C2/c", "property": "band gap", "method": {"name": "HSE06, without phonons or spin–orbit coupling", "program": "our DFT code"}, "notes": ["Real 4f levels can lie within the gap, and absorb light below it.", "The remaining notes are on the crystal's structure and ground state.", "Tm is calculated as trivalent, with its 4f electrons held in the core, so their moment and levels are left out. Its PAW file is pslibrary's, regenerated with an added f projector that was set by agreement with VASP.", "Tm's empty 4f level may really lie below the conduction band, and narrow the gap."], "values": {"band_gap_eV": 4.93, "gap_type": "direct", "valence_top_at": "Γ", "conduction_bottom_at": "Γ", "least_direct_gap_eV": 4.93}, "structure": {"cell": {"a": 8.313, "b": 12.075, "c": 9.659, "beta": 106.59}, "sites": [["Rb", "4e", 0, 0.3527, 0.25], ["Ag", "4e", 0, 0.6688, 0.25], ["Tm", "4a", 0, 0, 0], ["Cl", "4e", 0, 0.0796, 0.25], ["Cl", "8f", 0.1091, 0.1927, 0.5949], ["Cl", "8f", 0.1919, 0.4376, 0.9642]], "relaxed_in": "r²SCAN+rVV10", "starting_structure": "a calculated one from the Alexandria database"}, "ground_state": {"method": "r²SCAN+rVV10", "program": "our DFT code", "energy_above_hull_meV_per_atom": 44, "band_gap_eV": 3.89, "magnetic_order_without_4f_moments": "none"}, "notes_on_the_results": {"on_the_method": {"known_error": "In our tests on ten ionic halides to which it gave 4 to 6 eV, HSE06 was 1.1 to 2.6 eV narrower than the measured band gap."}}, "run_times": {"this_property": ["Our DFT code, HSE06 single point with band energies (16 atoms, 12 k-points, bands at 4 k-points): 2.3 min on 16 vCPUs (Intel Xeon)."]}}